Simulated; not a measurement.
{"material": "Ga on GaSb(001)", "family": "semiconductors under one contact", "design": {"semiconductor": "GaSb", "face": "(001)", "contact": "Ga"}, "name": "Ga on GaSb(001)", "semiconductor": "GaSb", "semiconductor_face": "(001)", "contact": "Ga", "contact_structure": "α-gallium", "contact_space_group": "Cmce", "spin": "none, so any magnetic order is left out", "terminating_element": null, "segregated_element": null, "method": "Periodic cells of alternating semiconductor and contact, each with two interfaces and its own orientation of the contact, which takes the strain. The learned potential PET-MAD chose each cell's endings and arrangement. Our DFT code then relaxed all but the semiconductor's middle in r²SCAN (PAW, 480 eV). A barrier joins r²SCAN's Fermi level to the bulk's HSE06 band edges through the electrostatic potential in that middle, with spin–orbit coupling in the valence edge. It and the interface energy are means of the cell's two interfaces. The interface energy is against the bulk semiconductor and the strained contact, whose strain energy is the learned potential's, at the chemical potentials given, which are in the middle of any range that is left free, and against the pure element for any added atoms. That with no reservoir has each cell at the potentials that favour it least, of those that the two crystals allow. A relaxation has settled once its forces are under 0.12 eV/Å and the next step promises under 0.03 eV, or once they are under 0.35 eV/Å and two steps have gained under 0.03 eV.", "check_against_measurements": {"summary": "The calculated electron barriers were compared with 84 published values, for cleanly laid metals and a few silicides on 16 semiconductors, and their difference between two semiconductors under one contact was 0.42 eV off (root mean square), or 0.38 eV without two partly finished cases. Diamond, SiC, GaN and ZnO were then set aside, as their barriers had been 0.6 to 1.2 eV off in separate checks of changing the contact, and on the other eleven it was 0.30 eV off, against 0.58 eV for predicting none, with barriers that were 0.16 eV too low on average, and nearly 0.4 eV on ZnS, ZnTe and CdTe. The difference between two contacts on one III–V crystal was worse than predicting none, and so was that between two nitrides or other such compounds on Si or Ge. On Ge, counting a later comparison, six of the seven contacts that were calculated under 0.35 eV measure 0.49 to 0.60. The ordered alloys, InAs, GaSb, AlSb, AlP, BP, BAs, BeTe, CdSe, the polar faces of CdS, compound contacts on any of these but Si and Ge, hole barriers, interface energies and the effect of changing the face are unchecked.", "properties": {"electron barrier": {"bar": "missed, with an error in a change of 0.42 eV, against a bar of 0.40 and 1.50 for predicting no change, once two partly finished cases are counted", "least_change_taken_as_resolved": "0.45 eV"}}, "failed": {"a barrier's change between two contacts on one III–V crystal": "an error in a change of 0.22 eV, against a bar of 0.40 and 0.17 for predicting no change", "a barrier's change between two nitrides or other such compounds on Si or Ge": "an error in a change of 0.36 eV, against a bar of 0.40 and 0.26 for predicting no change"}}, "notes": ["every interface is clean and at 0 K; the search lets the outer 3 to 4 Å of each crystal mix, which for a reactive metal can take up most or all of the contact, as that may be only 11 Å thick", "the search is short and can miss the lowest arrangement, and the barriers have no image lowering or band bending", "the k-mesh is shifted to leave out the zone's centre, so states at a band's very edge aren't sampled; a negative barrier means that the Fermi level lies in the band, and its size is rough", "VASP supplied the band edges' small steps from the k-mesh to the true extrema, and the spin–orbit shift"], "electron_barrier_eV": 0.5, "hole_barrier_eV": 0.03, "hse06_band_gap_eV": 0.54, "interface_energy_J_per_m2": 0.52, "interface_energy_with_no_reservoir_J_per_m2": 0.52, "values_are": "means over the cells", "cells_without_a_result": 0, "barrier_standard_error_eV": 0.1, "barrier_standard_error_is": "from the 0.14 eV by which such a contact's cells usually scatter", "chemical_potentials_against_the_elements_eV": {"Ga": 0.0, "Sb": -0.47}, "cells": [{"contact_face": "(110)", "contact_strains_percent": [-1.6, -4.2], "area_angstrom2": 37.6, "formula": "Ga44Sb16", "electron_barrier_eV": 0.58, "hole_barrier_eV": -0.05, "interface_energy_J_per_m2": 0.34, "k_mesh": [4, 4, 1], "largest_force_eV_per_angstrom": 0.053, "relaxation_settled": true, "thickest_mixed_layer_angstrom": 0.0, "contact_atoms": 28, "contact_atoms_over_3.6_angstrom_from_the_semiconductors": 22, "structure_from_the_learned_potential": {"lattice_angstrom": [[4.336, 4.336, 0.0], [-4.336, 4.336, 0.0], [-0.278, 2.468, 38.902]], "species": ["Ga", "Ga", "Ga", "Ga", "Ga", "Ga", "Ga", "Ga", "Sb", "Sb", "Ga", "Ga", "Sb", "Sb", "Ga", "Ga", "Sb", "Sb", "Ga", "Ga", "Sb", "Sb", "Ga", "Ga", "Sb", "Sb", "Ga", "Ga", "Sb", "Sb", "Ga", "Ga", "Sb", "Sb", "Ga", "Ga", "Sb", "Sb", "Ga", "Ga", "Ga", "Ga", "Ga", "Ga", "Ga", "Ga", "Ga", "Ga", "Ga", "Ga", "Ga", "Ga", "Ga", "Ga", "Ga", "Ga", "Ga", "Ga", "Ga", "Ga"], "cartesian_positions_angstrom": [[0.99, 2.354, -17.84], [0.989, 6.69, -17.84], [-1.028, 6.016, -16.588], [-1.028, 1.68, -16.588], [-2.166, 3.815, -15.868], [2.171, 3.815, -15.868], [-4.229, 4.367, -14.657], [0.107, 4.367, -14.657], [-0.018, 2.189, -13.06], [-0.018, 6.525, -13.059], [2.151, 6.503, -11.521], [2.151, 2.167, -11.522], [-2.166, 4.337, -9.98], [2.17, 4.334, -9.979], [0.002, 4.338, -8.441], [-4.334, 4.339, -8.441], [0.002, 2.17, -6.903], [-0.001, 6.506, -6.903], [-2.168, 2.168, -5.366], [2.168, 2.168, -5.366], [-2.168, 4.336, -3.833], [2.168, 4.336, -3.833], [0.0, 0.0, -2.3], [0.0, 4.336, -2.3], [0.0, 2.168, -0.766], [0.0, 6.504, -0.766], [-2.168, 2.168, 0.766], [2.168, 2.168, 0.766], [-2.168, 4.336, 2.3], [2.168, 4.336, 2.3], [0.0, 0.0, 3.833], [0.0, 4.336, 3.833], [0.0, 2.168, 5.366], [0.0, 6.504, 5.366], [-2.168, 2.165, 6.906], [2.168, 2.165, 6.906], [2.175, 4.333, 8.445], [-2.161, 4.333, 8.445], [0.017, 4.331, 9.968], [-4.319, 4.331, 9.968], [-0.266, 2.168, 11.243], [-0.266, 6.505, 11.243], [2.018, 6.542, 12.639], [2.018, 2.206, 12.639], [-3.861, 4.403, 12.798], [0.474, 4.402, 12.796], [-1.488, 4.187, 14.307], [2.847, 4.187, 14.307], [1.799, 6.337, 15.279], [1.799, 2.001, 15.278], [-0.234, 7.02, 16.434], [-0.234, 2.684, 16.434], [-1.446, 4.816, 17.112], [2.89, 4.816, 17.112], [-3.446, 4.136, 18.373], [0.89, 4.136, 18.373], [-0.337, 6.302, 19.109], [-0.337, 1.966, 19.109], [1.987, 2.655, 20.365], [-2.349, 2.655, 20.365]]}, "structure_relaxed_in_r2scan": {"lattice_angstrom": [[4.336, 4.336, 0.0], [-4.336, 4.336, 0.0], [-0.319, 2.5, 38.807]], "species": ["Ga", "Ga", "Ga", "Ga", "Ga", "Ga", "Ga", "Ga", "Sb", "Sb", "Ga", "Ga", "Sb", "Sb", "Ga", "Ga", "Sb", "Sb", "Ga", "Ga", "Sb", "Sb", "Ga", "Ga", "Sb", "Sb", "Ga", "Ga", "Sb", "Sb", "Ga", "Ga", "Sb", "Sb", "Ga", "Ga", "Sb", "Sb", "Ga", "Ga", "Ga", "Ga", "Ga", "Ga", "Ga", "Ga", "Ga", "Ga", "Ga", "Ga", "Ga", "Ga", "Ga", "Ga", "Ga", "Ga", "Ga", "Ga", "Ga", "Ga"], "cartesian_positions_angstrom": [[0.992, 2.36, -17.829], [0.992, 6.696, -17.829], [-1.014, 5.987, -16.546], [-1.013, 1.651, -16.546], [-2.16, 3.773, -15.829], [2.176, 3.773, -15.829], [-4.217, 4.366, -14.624], [0.119, 4.366, -14.624], [-0.036, 2.187, -13.044], [-0.036, 6.524, -13.044], [2.137, 6.515, -11.504], [2.137, 2.179, -11.504], [-2.175, 4.344, -9.969], [2.161, 4.345, -9.969], [-0.004, 4.345, -8.433], [-4.34, 4.345, -8.433], [-0.001, 2.175, -6.9], [-0.001, 6.511, -6.9], [-2.168, 2.168, -5.366], [2.168, 2.168, -5.366], [-2.168, 4.336, -3.833], [2.168, 4.336, -3.833], [0.0, 0.0, -2.3], [0.0, 4.336, -2.3], [0.0, 2.168, -0.766], [0.0, 6.504, -0.766], [-2.168, 2.168, 0.766], [2.168, 2.168, 0.766], [-2.168, 4.336, 2.3], [2.168, 4.336, 2.3], [0.0, 0.0, 3.833], [0.0, 4.336, 3.833], [0.0, 2.168, 5.366], [0.0, 6.504, 5.366], [-2.164, 2.179, 6.906], [2.172, 2.179, 6.906], [2.201, 4.352, 8.457], [-2.136, 4.352, 8.457], [0.048, 4.286, 9.971], [-4.288, 4.286, 9.971], [-0.309, 2.154, 11.262], [-0.309, 6.49, 11.262], [2.013, 6.563, 12.637], [2.013, 2.227, 12.637], [-3.846, 4.428, 12.758], [0.49, 4.428, 12.758], [-1.455, 4.178, 14.256], [2.88, 4.178, 14.256], [1.765, 6.322, 15.232], [1.765, 1.986, 15.232], [-0.218, 7.046, 16.41], [-0.218, 2.71, 16.41], [-1.51, 4.825, 17.001], [2.826, 4.825, 17.001], [-3.467, 4.1, 18.349], [0.869, 4.1, 18.349], [-0.398, 6.255, 19.046], [-0.398, 1.919, 19.047], [1.995, 2.685, 20.328], [-2.341, 2.685, 20.328]]}}, {"contact_face": "(010)", "contact_strains_percent": [-2.9, -4.2], "area_angstrom2": 37.6, "formula": "Ga48Sb16", "electron_barrier_eV": 0.42, "hole_barrier_eV": 0.11, "interface_energy_J_per_m2": 0.71, "k_mesh": [4, 4, 1], "largest_force_eV_per_angstrom": 0.091, "relaxation_settled": true, "thickest_mixed_layer_angstrom": 0.0, "contact_atoms": 30, "contact_atoms_over_3.6_angstrom_from_the_semiconductors": 20, "structure_from_the_learned_potential": {"lattice_angstrom": [[4.336, 4.336, 0.0], [-4.336, 4.336, 0.0], [-0.003, 0.259, 40.999]], "species": ["Ga", "Ga", "Ga", "Ga", "Ga", "Ga", "Ga", "Ga", "Ga", "Sb", "Sb", "Ga", "Ga", "Sb", "Sb", "Ga", "Ga", "Sb", "Sb", "Ga", "Ga", "Sb", "Sb", "Ga", "Ga", "Sb", "Sb", "Ga", "Ga", "Sb", "Sb", "Ga", "Ga", "Sb", "Sb", "Ga", "Ga", "Sb", "Sb", "Ga", "Ga", "Ga", "Ga", "Ga", "Ga", "Ga", "Ga", "Ga", "Ga", "Ga", "Ga", "Ga", "Ga", "Ga", "Ga", "Ga", "Ga", "Ga", "Ga", "Ga", "Ga", "Ga", "Ga", "Ga"], "cartesian_positions_angstrom": [[2.298, 4.42, -14.916], [-0.216, 4.337, -14.399], [-2.105, 2.594, -14.468], [-3.91, 4.344, -14.373], [-2.114, 6.249, -14.408], [-0.008, 2.138, -12.837], [0.026, 6.454, -12.837], [2.178, 2.227, -11.511], [2.172, 6.451, -11.501], [-2.165, 4.341, -10.027], [2.167, 4.337, -9.93], [-4.309, 4.338, -8.442], [-0.027, 4.338, -8.438], [-0.0, 2.169, -6.903], [0.001, 6.507, -6.903], [-2.168, 2.168, -5.366], [2.168, 2.168, -5.366], [-2.168, 4.336, -3.833], [2.168, 4.336, -3.833], [0.0, 0.0, -2.3], [0.0, 4.336, -2.3], [0.0, 2.168, -0.766], [0.0, 6.504, -0.766], [-2.168, 2.168, 0.766], [2.168, 2.168, 0.766], [-2.168, 4.336, 2.3], [2.168, 4.336, 2.3], [0.0, 0.0, 3.833], [0.0, 4.336, 3.833], [0.0, 2.168, 5.366], [0.0, 6.504, 5.366], [-2.165, 2.167, 6.904], [2.164, 2.168, 6.903], [2.165, 4.336, 8.441], [-2.168, 4.336, 8.44], [-0.002, 8.648, 9.976], [-0.003, 4.371, 9.983], [-0.001, 2.169, 11.466], [0.0, 6.513, 11.566], [2.11, 2.142, 13.039], [-2.111, 2.139, 13.042], [-2.13, 4.316, 14.36], [2.104, 4.32, 14.366], [-0.003, 8.314, 15.824], [-0.01, 4.591, 15.954], [-1.824, 6.474, 15.946], [1.839, 6.469, 15.964], [0.018, 2.044, 16.662], [-0.012, 4.232, 18.488], [-0.015, 8.518, 18.462], [2.162, 2.625, 18.518], [-2.192, 2.61, 18.522], [-0.017, 2.021, 20.059], [-0.009, 6.391, 20.104], [-2.163, 4.806, 20.013], [2.139, 4.798, 20.042], [-2.16, 4.221, 22.441], [2.127, 4.18, 22.472], [-0.032, 2.607, 22.516], [-0.004, 6.983, 22.537], [2.144, 6.394, 23.988], [-2.195, 6.348, 24.014], [-0.017, 0.446, 24.062], [-0.031, 4.782, 24.058]]}, "structure_relaxed_in_r2scan": {"lattice_angstrom": [[4.336, 4.336, 0.0], [-4.336, 4.336, 0.0], [-0.061, 0.307, 41.163]], "species": ["Ga", "Ga", "Ga", "Ga", "Ga", "Ga", "Ga", "Ga", "Ga", "Sb", "Sb", "Ga", "Ga", "Sb", "Sb", "Ga", "Ga", "Sb", "Sb", "Ga", "Ga", "Sb", "Sb", "Ga", "Ga", "Sb", "Sb", "Ga", "Ga", "Sb", "Sb", "Ga", "Ga", "Sb", "Sb", "Ga", "Ga", "Sb", "Sb", "Ga", "Ga", "Ga", "Ga", "Ga", "Ga", "Ga", "Ga", "Ga", "Ga", "Ga", "Ga", "Ga", "Ga", "Ga", "Ga", "Ga", "Ga", "Ga", "Ga", "Ga", "Ga", "Ga", "Ga", "Ga"], "cartesian_positions_angstrom": [[2.221, 4.068, -13.849], [-0.29, 4.246, -14.47], [-2.133, 2.356, -14.385], [-3.95, 4.235, -14.487], [-2.131, 6.002, -14.706], [0.12, 2.112, -12.976], [-0.076, 6.459, -12.967], [2.182, 2.263, -11.438], [2.186, 6.528, -11.544], [-2.157, 4.37, -9.992], [2.175, 4.418, -9.917], [-4.31, 4.371, -8.414], [-0.012, 4.373, -8.41], [0.005, 2.196, -6.891], [-0.002, 6.535, -6.889], [-2.168, 2.168, -5.366], [2.168, 2.168, -5.366], [-2.168, 4.336, -3.833], [2.168, 4.336, -3.833], [0.0, 0.0, -2.3], [0.0, 4.336, -2.3], [0.0, 2.168, -0.766], [0.0, 6.504, -0.766], [-2.168, 2.168, 0.766], [2.168, 2.168, 0.766], [-2.168, 4.336, 2.3], [2.168, 4.336, 2.3], [0.0, 0.0, 3.833], [0.0, 4.336, 3.833], [0.0, 2.168, 5.366], [0.0, 6.504, 5.366], [-2.164, 2.158, 6.88], [2.168, 2.158, 6.886], [2.179, 4.328, 8.406], [-2.152, 4.318, 8.406], [0.016, 8.64, 9.922], [0.017, 4.329, 9.933], [0.05, 2.14, 11.445], [0.008, 6.487, 11.488], [2.177, 2.176, 13.038], [-2.117, 2.163, 12.949], [-2.142, 4.248, 14.437], [2.175, 4.411, 14.441], [-0.023, 8.435, 15.926], [-0.024, 4.802, 15.974], [-1.906, 6.537, 15.892], [1.725, 6.568, 16.16], [-0.143, 2.3, 15.656], [-0.028, 4.206, 18.441], [-0.013, 8.569, 18.452], [2.144, 2.541, 18.455], [-2.158, 2.562, 18.616], [0.0, 2.04, 20.086], [-0.034, 6.412, 20.072], [-2.175, 4.744, 20.091], [2.119, 4.68, 20.046], [-2.188, 4.268, 22.568], [2.134, 4.354, 22.532], [-0.091, 2.496, 22.577], [0.063, 6.833, 22.558], [2.148, 6.431, 24.244], [-2.179, 6.493, 23.957], [-0.061, 0.324, 24.191], [-0.006, 4.686, 24.2]]}}], "notes_on_the_results": {"notes": ["the calculated gap is 0.2 to 0.4 eV narrower than the measured one"]}, "run_times": ["structure search with the learned potential PET-MAD, 2 runs (60 to 64 atoms): 414 to 496 s each on 16 vCPUs (AMD EPYC).", "r²SCAN relaxation in our DFT code, 2 runs (60 to 64 atoms): 49 to 71 s each on 16 vCPUs (Intel Xeon).", "r²SCAN single point in our DFT code (60 atoms): 128 s on 16 vCPUs (AMD EPYC).", "r²SCAN single point in our DFT code (64 atoms): 99 s on 16 vCPUs (AMD EPYC)."]}